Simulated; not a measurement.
{"formula": "Nb12Au3Al", "space_group": "Pmmm", "property": "optical response and colour of a metal", "method": {"name": "r²SCAN", "program": "dft", "known_error": "In our tests on 21 metals, its reflectance near 633 nm missed the measured one by 4 percentage points in the median, but by 19 to 28 in copper, TiN and AuAl₂, and in an earlier test by 38 in VN."}, "notes": ["The spectrum is that of independent particles, without local fields or spin–orbit coupling. The free electrons' damping isn't calculated, but taken as 0.1 eV. The transitions between bands are smeared by 0.1 eV, and their lifetimes, which would smooth peaks and dips, are left out.", "A reflectance is a flat surface's at normal incidence, and the colour is that of its mirror reflection in daylight. They and ε are means over polarisations. The film is free-standing and has that mean ε, and the sunlight is AM1.5G. The sphere is far smaller than the wavelength, and a value for a range is a mean over photon energy.", "The lowest plasmon is taken as the first energy at which ε₁ rises through zero with an ε₂ under 2, or under 5 if that zero is sharp. The strongest peak of energy loss can lie far higher. Over 8 eV ε₁ often grazes zero, so the plasmon can be many eV wide, and another zero could have counted. Its energy hasn't been tested against measurement."], "values": {"unscreened_plasma_energy_of_free_electrons_eV": 2.47, "least_unscreened_plasma_energy_over_polarisations_eV": 2.05, "polarisation_of_plasmon_and_onset": "along a", "lowest_plasmon_eV": 18.09, "interband_onset_eV": null, "reflectance_percent": {"450 nm": 61, "550 nm": 63, "633 nm": 65, "650 nm": 65}, "permittivity_at_633_nm": {"ε1": -7.9, "ε2": 30}, "interband_ε2": {"0.5 eV": 127, "0.75 eV": 86, "1 eV": 62, "1.25 eV": 48, "1.5 eV": 42, "2 eV": 29, "3 eV": 19, "5 eV": 9.2}, "plasmonic_quality_−ε1/ε2_at_633_nm": 0.26, "colour_CIELAB": {"L*": 84, "a*": 1, "b*": 2, "C*": 2}, "sunlight_absorbed_by_an_opaque_piece_percent": 33, "daylight_through_a_10_nm_film_percent": 15, "width_of_hyperbolic_range_eV": 0.0, "absorption_of_a_small_sphere_in_water_um2_per_um3": {"400 to 700 nm": 11, "700 to 1350 nm": 3.2}, "mean_interband_ε2_from_800_to_2500_nm": 68}, "structure": {"cell": {"a": 5.203, "b": 5.217, "c": 10.421}, "sites": [["Nb", "2i", 0.2479, 0, 0], ["Nb", "2j", 0.2536, 0, 0.5], ["Nb", "2r", 0, 0.5, 0.1218], ["Nb", "2r", 0, 0.5, 0.3707], ["Nb", "4v", 0.5, 0.2506, 0.2561], ["Au", "1f", 0.5, 0.5, 0], ["Au", "2q", 0, 0, 0.2481], ["Al", "1h", 0.5, 0.5, 0.5]], "relaxed_in": "r²SCAN", "starting_structure": "a guess, made by putting other elements into another crystal's structure, and relaxing or resizing it with learned potentials"}, "ground_state": {"method": "r²SCAN", "program": "dft", "energy_above_hull_meV_per_atom": 6, "magnetic_order": "none"}, "notes_on_the_results": {"notes": ["The free electrons' plasma energy is 2.47 eV (2.8 along a, 2.5 along b and 2.0 along c). The plasmon is given for light polarised along a, where the crystal conducts best. With the transitions between bands, the lowest plasmon lies at 18.09 eV, where that polarisation's ε₁ rises through zero and ε₂, with the free electrons' part, is 1.0.", "Up to 8 eV, the mean ε₂ of the transitions between bands has a local peak of 11 at 5.8 eV. For light polarised along a, the ε₂ of the transitions between bands is already over 1 at 0.3 eV, the lowest energy that is looked at, so no onset is given. A clear window, in which it stays under 1 just above the plasmon, is looked for only where the plasmon lies under 5 eV.", "At 633 nm, depending on the polarisation, it reflects 64% along a, 65% along b and 66% along c, a contrast of 2 points.", "The absorption of a small sphere of it in water has no strong, clear peak between 0.5 and 5 eV, but rises to 58 μm² per μm³ by 5 eV. The sphere's plasmon needs ε₁ near −3.5 and a small ε₂."]}, "run_times": {"this_property": ["r²SCAN single point with independent-particle optics (16 atoms, 216 k-points, 253 bands, k·p interpolation between the k-points): 5.0 min on 4 vCPUs (AMD EPYC)."]}}